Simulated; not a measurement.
{"formula": "Sr5CaZn4", "space_group": "P4/mmm", "property": "relaxed structure and formation energy", "method": {"name": "r²SCAN", "program": "dft", "known_error": "On alloys and other crystals with few anions or none in our tests, it missed measured formation enthalpies by 0.05 eV per atom and volumes by 1.5% on average. Its competing phases and elements may have used any of our builds. Put on one zero, their energies agreed within 0.13 meV per atom in nine of ten, but about one magnetic run in fifty ended in another state."}, "notes": ["A learned potential took the relaxation's first steps, and DFT finished it. No distortion of lower symmetry was looked for, except any that an order of spins or orbitals brings, so the crystal may be unstable against one.", "The hull is built from a list of measured and predicted phases of these elements, in the same method. Most of those were relaxed by a learned potential and then loosely by DFT, which in a few left the potential's cell as it was.", "The states at the Fermi level are averaged over about 0.1 eV.", "A label such as Sr1 counts that element's sites, in the structure's order.", "The formation energy is relative to fcc Sr (ferromagnetic in r²SCAN, unlike the real metal; the moments lower that metal by about 8 meV per Sr atom), fcc Ca and hcp Zn.", "Our list of phases has no other structure of this formula, so none was compared."], "structure": {"cell": {"a": 3.913, "c": 21.615}, "sites": [["Sr", "1a", 0, 0, 0], ["Sr", "2g", 0, 0, 0.1785], ["Sr", "2g", 0, 0, 0.355], ["Ca", "1d", 0.5, 0.5, 0.5], ["Zn", "2h", 0.5, 0.5, 0.0886], ["Zn", "2h", 0.5, 0.5, 0.2697]], "relaxed_in": "r²SCAN", "before_relaxation": {"source": "a calculated one from the Alexandria database", "space_group": "P4/mmm", "cell": {"a": 3.926, "c": 21.611}, "sites": [["Sr", "1a", 0, 0, 0], ["Sr", "2g", 0, 0, 0.1802], ["Sr", "2g", 0, 0, 0.3591], ["Ca", "1d", 0.5, 0.5, 0.5], ["Zn", "2h", 0.5, 0.5, 0.0895], ["Zn", "2h", 0.5, 0.5, 0.2732]]}}, "values": {"formation_energy_eV_per_atom": -0.133, "energy_above_hull_meV_per_atom": 43, "cohesive_energy_eV_per_atom": 1.83, "band_gap_eV": 0.0, "states_at_fermi_level_per_eV_per_atom": 0.77, "unenhanced_sommerfeld_coefficient_mJ_per_K2_per_mol_of_atoms": 1.82, "density_g_per_cm3": 3.71, "volume_Å3_per_atom": 33.1, "magnetic_order": "none", "dimensions_of_bonding": 3, "is_polar": false, "nearest_neighbours_Å": {"Sr–Zn": 3.32, "Ca–Ca": 3.91}, "neighbours": {"Sr1": "8 Zn at 3.37 Å and 6 Sr (2 at 3.86 and 4 at 3.91 Å)", "Sr2": "8 Zn (4 at 3.38 and 4 at 3.40 Å) and 6 Sr (1 at 3.81, 1 at 3.86 and 4 at 3.91 Å)", "Sr3": "4 Zn at 3.32 Å, 5 Sr (1 at 3.81 and 4 at 3.91 Å) and 4 Ca at 4.18 Å", "Ca": "4 Ca at 3.91 Å and 8 Sr at 4.18 Å [cuboctahedron]", "Zn1": "8 Sr (4 at 3.37 and 4 at 3.38 Å)", "Zn2": "8 Sr (4 at 3.32 and 4 at 3.40 Å) [cube]"}, "shortest_distances_of_other_pairs_Å": {"Zn–Zn": 3.83}, "lowest_mixture_of_other_formulas": [{"formula": "SrZn", "space_group": "Pnma", "share_of_atoms": 0.4, "formation_energy_eV_per_atom": -0.201, "structure_is_from": "the Materials Project"}, {"formula": "CaZn2", "space_group": "Imma", "share_of_atoms": 0.3, "formation_energy_eV_per_atom": -0.318, "structure_is_from": "the Materials Project"}, {"formula": "Sr", "share_of_atoms": 0.3}], "energy_above_that_mixture_meV_per_atom": 43}, "notes_on_the_results": {"notes": ["The relaxed crystal is itself among the listed phases, one from Alexandria.", "No lower state came from starting with parallel spins."]}, "run_times": {"relaxation_and_ground_state": ["The learned potential PET-MAD, first guess at the structure, which DFT may not use (10 atoms): 14 s on 4 vCPUs (AMD EPYC).", "r²SCAN single point, 4 runs (10 atoms): from 11 s (98 k-points, light settings) to 35 s (98 k-points, spin-polarised, light settings) on 4 vCPUs, summing to 97 s.", "r²SCAN relaxation, 2 runs (10 atoms): 11 s (128 k-points, 4 steps) and 11 s (324 k-points, 3 steps) on 16 vCPUs (AMD EPYC).", "r²SCAN single point with band energies (10 atoms, 128 k-points, bands at 96 k-points): 11 s on 16 vCPUs (AMD EPYC).", "Together these used 16 vCPU-minutes."]}}